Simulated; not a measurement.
{"formula": "BaScOsO6", "space_group": "P312", "property": "electric field gradients and quadrupole couplings", "method": {"name": "r²SCAN", "program": "dft", "known_error": "These runs use the DFT code's usual PAW data, as the ground state did."}, "notes": ["The gradients are for atoms at rest. Vzz is the tensor's principal value of largest size. A coupling is the size of eQVzz/h, for the isotope's tabulated quadrupole moment Q (Stone, IAEA, INDC(NDS)-0833, 2021).", "Spin–orbit coupling is left out, which can move the gradients at and beside Os. In our tests it moved some heavy elements' by next to nothing, and Bi's in Bi₂Se₃ by over half.", "We haven't compared a gradient at Os with measurement, so the known error doesn't cover it.", "The gradients are those of the magnetic state, whose order, uneven filling of the orbitals or slight distortion can give a site a gradient or an asymmetry that the structure's symmetry forbids. Where it makes a site's atoms differ, the largest is given. An NQR line leaves out the hyperfine field of that order, which would split it.", "The gradient at Os depends on how its open d shell is filled, which spin–orbit coupling, left out here, can change. In our tests on four salts of Fe with nearly degenerate d orbitals, the splittings were mostly 1.6 to 3 times too large.", "The remaining notes are on the crystal's structure and ground state.", "Without a U, r²SCAN can turn an insulating oxide or halide with moments into a metal.", "The magnetic orders were compared without spin–orbit coupling, which is strong on Os, and can change which is lowest.", "r²SCAN can give a metal moments that are too large, or that the real one lacks, and can choose the wrong order."], "caution": "Some of these results are doubtful; see the notes after them.", "values": {"sites": {"Ba": {"Vzz_1e21_V_per_m2": -5.5, "asymmetry": 0.0, "isotope": "137Ba", "quadrupole_coupling_size_MHz": 31.4, "highest_NQR_line_MHz": 15.7}, "Sc": {"Vzz_1e21_V_per_m2": 1.1, "asymmetry": 0.0, "isotope": "45Sc", "quadrupole_coupling_size_MHz": 5.88, "highest_NQR_line_MHz": 1.26}, "Os": {"Vzz_1e21_V_per_m2": -31.4, "asymmetry": 0.0, "Vzz_axis": "along c", "isotope": "189Os", "quadrupole_coupling_size_MHz": 652, "highest_NQR_line_MHz": 326}, "O": {"Vzz_1e21_V_per_m2": -5.07, "asymmetry": 0.85, "isotope": "17O", "quadrupole_coupling_size_MHz": 3.14, "highest_NQR_line_MHz": 0.85}}}, "structure": {"cell": {"a": 5.348, "c": 5.632}, "sites": [["Ba", "1a", 0, 0, 0], ["Sc", "1d", "1/3", "2/3", 0.5], ["Os", "1f", "2/3", "1/3", 0.5], ["O", "6l", 0.3997, 0.028, 0.6924]], "relaxed_in": "r²SCAN", "starting_structure": "a calculated one from the Alexandria database"}, "ground_state": {"method": "r²SCAN", "program": "dft", "energy_above_hull_meV_per_atom": 53, "magnetic_order": "ferromagnetic", "kind_of_order_is_decided_in_this_method": false}, "notes_on_the_results": {"notes": ["By Löwdin's projections in the DFT code, Os's d orbitals hold 5.45 electrons, and dxy + dx²−y² − (dxz + dyz)/2 − dz² is −0.24, with z along the axis of Vzz. These counts move charge from anions to cations, so they compare only between sites with like neighbours, and to about 0.03 electron. A positive imbalance makes Vzz more positive, but uneven p orbitals, which aren't counted, often outweigh it.", "At Ba, Sc and O, a coarser mesh of k-points may change the gradient by up to a quarter, or by 0.04 × 10²¹ V/m² where it is small.", "Where the asymmetry is near 1, Vzz's sign and axis say little.", "The remaining notes are on the crystal's structure and ground state.", "The magnetic order is undecided, since the lowest states are too close to rank with confidence.", "The Os ions lie on a symmetry axis and, by a rough count from the net moment, may have their d level partly filled. Uniform strains that split it led to no clearly lower state, but no run started from a Jahn–Teller distortion that alternates from ion to ion. So r²SCAN could have missed a gap that needs such a distortion, or an order of the orbitals or charges."]}, "run_times": {"this_property": ["r²SCAN single point with electric field gradients (9 atoms, 15×15×15 k-mesh, spin-polarised): 1.8 min on 16 vCPUs (Intel Xeon).", "r²SCAN single point with electric field gradients on a coarser k-mesh as a check (9 atoms, 1,536 k-points, spin-polarised): 3.5 min on 4 vCPUs (Intel Xeon).", "r²SCAN single point (9 atoms, 768 k-points, spin-polarised): 34 s on 16 vCPUs (Intel Xeon).", "Together these used 52 vCPU-minutes."]}}